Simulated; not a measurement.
{"formula": "AgTaO3", "space_group": "R3c", "property": "lattice thermal conductivity", "of": {"temperature_K": 300}, "method": {"name": "the phonons' Boltzmann equation with three-phonon, four-phonon and isotope scattering, and wave-like tunnelling between branches, on forces from r²SCAN", "program": "The DFT code, phono3py 4.13 and FourPhonon 1.3, with our own scripts for the force constants", "known_error": "In our test of r²SCAN near 300 K on 7 crystals with such strongly damped phonons, it was typically a factor of 1.4 from the measured value, and mostly too low. Our tests had no runs at half the displacements."}, "notes": ["The conductivity is a mean over directions, for the perfect lattice as it is at 0 K, whether or not that survives to this temperature.", "The force constants were fitted to the forces in 142 randomly displaced supercells, with Born charges found by perturbation theory with r²SCAN.", "The strongest bonds set the cubic forces' share, which says little of a loosely held atom.", "The carriers' medians are weighted by the heat that each mode carries, and that of the free path needn't be the product of the other two. These medians follow whichever modes still carry the heat, so more scattering can raise them.", "Branches are counted from the lowest at each wavevector.", "The phonons' mesh has 729 wavevectors, and a listed mode's share of the heat is that of all its equivalent wavevectors together. The modes nearest Γ also stand for the longer waves that the mesh misses, so their shares, and those of the lowest frequencies, depend on the mesh. The four-phonon rates are sampled at random, so the lifetime and share of a mode that is scattered mostly that way can be far off.", "Tunnelling between branches is in the conductivity, and is left out of the shares of the heat and of the medians.", "Wavevectors q are in the reciprocal axes of the conventional cell.", "The values leave out spin–orbit coupling.", "The remaining notes are on the crystal's structure and ground state.", "The crystal's structure is within 0.1 Å of space group R-3c.", "r²SCAN puts Cu's and Ag's filled d levels too high, so such a compound's gap is typically 0.8 to 1.5 eV too narrow, and can close."], "caution": "Some of these results are doubtful; see the notes after them.", "structure": {"cell": {"a": 5.522, "c": 13.766}, "sites": [["Ag", "6a", 0, 0, 0], ["Ta", "6a", 0, 0, 0.2511], ["O", "18b", -0.0006, 0.4417, 0.4982]], "relaxed_in": "r²SCAN", "starting_structure": "a measured one from the Crystallography Open Database"}, "values": {"conductivity_W_per_m_K": 4.2, "conductivity_by_axis_W_per_m_K": {"a": 4.1, "b": 4.1, "c": 4.3}, "isotopically_pure_conductivity_W_per_m_K": 4.2, "conductivity_in_100_nm_grains_W_per_m_K": 4.0, "conductivity_by_axis_within_one_100_nm_grain_W_per_m_K": {"a": 3.9, "b": 3.9, "c": 4.0}, "frequency_below_which_heat_is_carried_in_100_nm_grains_cm-1": {"50%": 115, "90%": 332}, "percent_of_heat_by_the_lowest_three_branches_in_100_nm_grains": 29, "lattice_thermal_diffusivity_mm2_per_s": 1.5, "isochoric_heat_capacity_MJ_per_m3_K": 2.82, "heat_carriers": {"median_free_path_nm": null, "median_speed_km_per_s": 3.1, "median_lifetime_ps": null, "percent_of_heat_capacity_that_carries_half_the_heat": null}, "frequency_below_which_heat_is_carried_cm-1": {"50%": 112, "90%": 327}, "percent_of_heat_by_frequency_cm-1": {"0 to 50": 21, "50 to 100": 22, "100 to 150": 23, "150 to 200": 9, "200 to 250": 4, "250 to 300": 7, "300 to 350": 6, "350 to 400": 3, "over 400": 4}, "percent_of_heat_by_branch": {"1": 12, "2": 12, "3": 9, "4": 2, "5": 2, "6": 1, "7 to 30": 62}, "modes_that_carry_the_most_heat": [{"branch": 3, "at": "q = (1/9, 0, 0)", "equivalent_wavevectors": 6, "frequency_cm-1": 44, "speed_km_per_s": 5.5, "lifetime_ps": null, "percent_of_heat": null}, {"branch": 3, "at": "q = (0, 0, 1/3)", "equivalent_wavevectors": 2, "frequency_cm-1": 44, "speed_km_per_s": 5.0, "lifetime_ps": null, "percent_of_heat": null}, {"branch": 2, "at": "q = (1/9, 0, 0)", "equivalent_wavevectors": 6, "frequency_cm-1": 23, "speed_km_per_s": 2.9, "lifetime_ps": null, "percent_of_heat": null}, {"branch": 3, "at": "q = (1/9, 0, 1/3)", "equivalent_wavevectors": 6, "frequency_cm-1": 58, "speed_km_per_s": 4.3, "lifetime_ps": null, "percent_of_heat": null}, {"branch": 1, "at": "q = (1/9, 0, 0)", "equivalent_wavevectors": 6, "frequency_cm-1": 21, "speed_km_per_s": 2.8, "lifetime_ps": null, "percent_of_heat": null}, {"branch": 2, "at": "q = (1/9, 1/9, 1/3)", "equivalent_wavevectors": 12, "frequency_cm-1": 40, "speed_km_per_s": 2.6, "lifetime_ps": null, "percent_of_heat": null}, {"branch": 2, "at": "q = (1/9, 4/9, 2/3)", "equivalent_wavevectors": 12, "frequency_cm-1": 47, "speed_km_per_s": 5.0, "lifetime_ps": null, "percent_of_heat": null}, {"branch": 8, "at": "q = (1/9, 2/9, 1)", "equivalent_wavevectors": 12, "frequency_cm-1": 113, "speed_km_per_s": 6.0, "lifetime_ps": null, "percent_of_heat": null}], "heat_capacity_weighted_anharmonic_linewidth_percent_of_frequency": 5.3, "cubic_forces_at_classical_thermal_displacements_percent_of_harmonic": 16, "four_phonon_percent_of_heat_carrying_phonons_scattering": 20, "tunnelling_percent_of_conductivity": 19}, "ground_state": {"method": "r²SCAN", "program": "dft", "energy_above_hull_meV_per_atom": 0, "magnetic_order": "none"}, "notes_on_the_results": {"notes": ["Each supercell was also run at half its displacements. The harmonic constants were fitted to the combination of both sets of forces in which the quartic ones cancel.", "The conductivity along c may not be converged, since the mesh of phonons has no more wavevectors along c than the coarser one that checks it.", "In a piezoelectric crystal single modes' lifetimes are sensitive to the dynamical quadrupoles, which are left out. So the listed modes have no lifetimes or shares of the heat, and only the speed is given for the carriers.", "The conductivity would be 28% higher without four-phonon scattering, and 6% lower in the relaxation-time approximation.", "Our own correction for the longest sound waves, which phono3py's mesh samples poorly, gives 4% of the conductivity.", "The grains' walls are taken to scatter every phonon. The conductivity in grains includes 0.81 W/(m K) of tunnelling, which was calculated again with the walls' scattering added to the modes' widths. The values by axis within one grain include tunnelling.", "Tunnelling isn't calculated again for the mean values without four-phonon scattering and with one isotope of each element, but is held at 0.81 W/(m K).", "By the fitted force constants, the lowest optical mode at Γ is 53 cm⁻¹, moving the atoms mostly along c, with 48% of its kinetic energy on O, 39% on Ta and 12% on Ag; and the lowest mode of the waves that double the cell, at q = (0, 1/2, 1), is 26 cm⁻¹, with 98% of its kinetic energy on Ta. Under 40 cm⁻¹ the fit can be off by tens of cm⁻¹, and can hide a weak instability. A mode can be low because its atoms are heavy, so these shares needn't show which atom is held most loosely.", "At 300 K its phonons are strongly damped. Heat then also shifts their frequencies, which is left out, and can change the value by a third or more.", "A separate calculation of its harmonic spectrum, by frozen waves, found no imaginary mode at its own wavevectors."]}, "run_times": {"this_property": ["Drawing of randomly displaced supercells: 1 s on 4 vCPUs (AMD EPYC).", "r²SCAN single point, 6 runs: from 12 s (30 atoms, 12 k-points) to 24 s (50 atoms, 2×2×2 k-mesh) on 4 vCPUs (AMD EPYC), summing to 1.8 min.", "r²SCAN single point, 2 runs (50 atoms, 12 k-points): 8 s each on 16 vCPUs (AMD EPYC).", "r²SCAN single point, 282 runs: from 15 s (30 atoms, 24 k-points) to 2.2 min (50 atoms, 16 k-points) on 4 vCPUs (Intel Xeon), summing to 3.9 h.", "r²SCAN DFPT permittivity and Born charges with their ground state (10 atoms, 5×5×5 k-mesh, further k-points of its own for the field's response): 18 s on 16 vCPUs (Intel Xeon).", "phono3py and FourPhonon, phonon Boltzmann transport with three-phonon scattering and randomly sampled four-phonon processes, after a fit of force constants to given forces (10 atoms, 729 three-phonon q-points): 2.9 min on 16 vCPUs (Intel Xeon).", "Together these used 17 vCPU-hours."]}}